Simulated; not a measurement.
{"formula": "MnIr", "space_group": "P4/mmm", "property": "dilute substitutional solute", "of": {"solute": "Mg"}, "method": {"name": "r²SCAN supercell, relaxed in a fixed cell and corrected for its strain", "program": "dft", "known_error": "In pure non-magnetic metals, plain r²SCAN missed 22 measured heats of solution by 0.13 eV on average and up to 0.5, 32 changes of volume by 0.6 Å³ and up to 3.8, with transition metals' the worst, and 18 bindings with a vacancy by 0.07 eV and up to 0.2, and all three heats at saturation were 0.3 to 0.7 eV too high; no compound was checked; no magnet was checked in this functional."}, "notes": ["One atom of Mg took the place of one of Mn or Ir in an antiferromagnetic supercell of 64 atoms that repeats every 10.6 Å, and the atoms were relaxed in the fixed cell. Each of two unlike sites was calculated.", "No site between the atoms was calculated. Each relaxation kept its starting symmetry, so a lower form with less would have been missed. Zero-point motion and the entropy of vibrations are left out.", "The values leave out spin–orbit coupling.", "The remaining notes are on the crystal's structure and ground state.", "r²SCAN can give a metal moments that are too large, or that the real one lacks, and can choose the wrong order.", "r²SCAN's large moments on Mn made several metals' volumes over 5% too large in our tests."], "structure": {"cell": {"a": 2.739, "c": 3.613}, "sites": [["Mn", "1a", 0, 0, 0], ["Ir", "1d", 0.5, 0.5, 0.5]], "relaxed_in": "r²SCAN", "starting_structure": "a measured one from the Crystallography Open Database"}, "values": {"replaces": "Mn", "heat_of_solution_from_its_element_eV": -0.13, "chemical_potential_of_the_replaced_atom_for_that_heat_from_its_element_eV": -0.91, "replaces_at_saturation": "Ir", "heat_of_solution_at_saturation_eV": 0.36, "change_of_volume_Å3_per_solute_atom": 3.0}, "ground_state": {"method": "r²SCAN", "program": "dft", "energy_above_hull_meV_per_atom": 0, "magnetic_order": "antiferromagnetic"}, "notes_on_the_results": {"notes": ["Its heat of solution on Mn is −0.13 eV, counted from hcp Mg (space group P6_3/mmc), so dissolving it gives off heat. That is for the growth of the host that favours the solute most, with a chemical potential, counted from the element at 0 K, of −0.91 eV for Mn, in equilibrium with solid MnIr₇ from Alexandria. It would be 0.01 eV on Ir, in the growth that favours each. At saturation the heat on Ir is 0.36 eV, with chemical potentials, counted from the elements at 0 K, of −0.34 eV for Mg and −0.66 eV for Ir, in equilibrium with solid Mn₂Ir from Alexandria and solid Mg₃MnIr₂ (structure by analogy). The higher that is, the less dissolves.", "Relaxing moves the nearest atoms: 8 Ir by 0.04 Å outwards on average; 4 Mn by 0.02 Å outwards on average. By the cell's stress and the host's bulk modulus, each atom of Mg would swell the crystal by 3.0 Å³, or 22% of a mean atom's volume. The Mg has next to no moment."]}, "run_times": {"this_property": ["Choice of a supercell: 3 s on 16 vCPUs (Intel Xeon).", "r²SCAN single point, 3 runs (4 atoms, 3,072 k-points, spin-polarised): 15 to 18 s each on 4 vCPUs (AMD EPYC), summing to 50 s.", "r²SCAN single point, 2 runs (64 atoms, 192 k-points, spin-polarised): 2.4 to 17 min each on 16 vCPUs (Intel Xeon).", "r²SCAN relaxation in a fixed cell, 4 runs (64 atoms, 16 k-points, spin-polarised): from 46 s (3 steps) to 98 s (4 steps) on 16 vCPUs, summing to 4.6 min.", "Together these used 6.4 vCPU-hours.", "Its runs, timed or not, include those on the perfect crystal, but not any shared ones behind its elements' energies and its competing phases."]}}